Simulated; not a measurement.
{"formula": "InGaO3", "space_group": "P6_3/mmc", "property": "relaxed structure and formation energy", "method": {"name": "r²SCAN", "program": "dft", "known_error": "On oxides and halides in our tests, it missed measured formation enthalpies by 0.07 eV per atom and volumes by 1% on average. Its competing phases and elements may have used one too. Put on one zero, their energies agreed within 0.13 meV per atom in nine of ten, but about one magnetic run in fifty ended in another state."}, "notes": ["A learned potential took the relaxation's first steps, and DFT finished it. No distortion of lower symmetry was looked for, except any that an order of spins or orbitals brings, so the crystal may be unstable against one.", "The hull is built from a list of measured and predicted phases of these elements, in the same method. Most of those were relaxed by a learned potential and then loosely by DFT, which in a few left the potential's cell as it was.", "A label such as O1 counts that element's sites, in the structure's order.", "The formation energy is relative to tetragonal In, α-Ga and O₂ molecules.", "The gap of an oxide of Zn, Cd, In or tetravalent Sn in r²SCAN is often half the real one."], "structure": {"cell": {"a": 3.321, "c": 12.045}, "sites": [["In", "2a", 0, 0, 0], ["Ga", "2c", "1/3", "2/3", 0.25], ["O", "2b", 0, 0, 0.25], ["O", "4f", "1/3", "2/3", 0.0875]], "relaxed_in": "r²SCAN", "before_relaxation": {"source": "a measured one from the Crystallography Open Database", "space_group": "P6_3/mmc", "cell": {"a": 3.31, "c": 12.039}, "sites": [["In", "2a", 0, 0, 0], ["Ga", "2c", "1/3", "2/3", 0.25], ["O", "2b", 0, 0, 0.25], ["O", "4f", "1/3", "2/3", 0.0861]]}}, "values": {"formation_energy_eV_per_atom": -1.971, "energy_above_hull_meV_per_atom": 0, "cohesive_energy_eV_per_atom": 4.72, "band_gap_eV": 2.22, "gap_is_direct": false, "least_direct_gap_eV": 2.46, "density_g_per_cm3": 6.71, "volume_Å3_per_atom": 11.5, "magnetic_order": "none", "dimensions_of_bonding": 3, "is_polar": false, "nearest_neighbours_Å": {"Ga–O": 1.92, "In–O": 2.19}, "neighbours": {"In": "6 O at 2.19 Å [InO₆ octahedron, angles 81 to 99°]", "Ga": "5 O (3 at 1.92 and 2 at 1.96 Å) [GaO₅ trigonal bipyramid]", "O1": "3 Ga at 1.92 Å", "O2": "1 Ga at 1.96 Å and 3 In at 2.19 Å"}, "shortest_distances_of_other_pairs_Å": {"In–In": 3.32, "Ga–Ga": 3.32, "In–Ga": 3.57}, "lowest_mixture_of_other_formulas": [{"formula": "Ga2O3", "space_group": "C2/m", "share_of_atoms": 0.5, "formation_energy_eV_per_atom": -2.087, "structure_is_from": "the Materials Project"}, {"formula": "In2O3", "space_group": "Ia-3", "share_of_atoms": 0.5, "formation_energy_eV_per_atom": -1.851, "structure_is_from": "the Materials Project"}], "energy_above_that_mixture_meV_per_atom": -2}, "measured": ["Measured at an unlisted temperature: a = 3.310 Å and c = 12.039 Å (Shannon and Prewitt, Journal of Inorganic and Nuclear Chemistry 30, 1389, 1968; COD 4031807). The relaxed volume is 0.7% larger. In the measured cell, the relaxed fractional coordinates put every atom within 0.02 Å of its measured place.", "Measured on GaInO3 (β-Ga2O3 type, C2/m): band gap 3.3 eV (approximate).", "Measured: volume 11.42 Å³/atom (diffraction)."], "notes_on_the_results": {"notes": ["Through its 6 O, In shares edges with 6 In, and corners with 6 Ga. Through its 5 O, Ga shares corners with 6 In and 6 Ga (Ga–O–Ga 120°).", "Another structure of this formula, one from our own calculations in space group C2/m, lies 1 meV per atom above the crystal, which counts as a tie, and its volume is about 7% larger.", "The relaxed crystal is itself among the listed phases, one from the Materials Project, and the Materials Project or the COD lists a sample in its space group.", "No moments survive from a start with parallel spins.", "The band gap is indirect, from a point near k = (0.25, 0, 0) to Γ. The least direct gap lies at Γ. Here k is in the reciprocal axes of the conventional cell."]}, "run_times": {"relaxation_and_ground_state": ["r²SCAN single point, 2 runs (10 atoms): 3 s (363 k-points) and 6 s (98 k-points, spin-polarised) on 4 vCPUs.", "r²SCAN relaxation (10 atoms, 98 k-points, 5 steps): 6 s on 4 vCPUs (AMD EPYC 9R45).", "r²SCAN single point with band energies, 3 runs (10 atoms, 98 k-points): from 4 s (bands at 11 k-points) to 11 s (bands at 8 k-points) on 4 vCPUs, summing to 22 s.", "Together these used 2.5 vCPU-minutes."]}}